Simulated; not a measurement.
{"formula": "C18H20Li2O12", "space_group": "P-1", "property": "band gap", "method": {"name": "HSE06, without phonons or spin–orbit coupling, but for the values that name the coupling", "program": "dft", "known_error": ""}, "notes": ["Coordinates of k are in the reciprocal axes of the conventional cell."], "structure": {"cell": {"a": 7.457, "b": 7.758, "c": 9.139, "alpha": 62.14, "beta": 81.78, "gamma": 81.18}, "sites": [["Li", "2i", 0.1189, 0.2598, 0.1916], ["H", "2i", 0.0613, 0.2001, 0.9414], ["H", "2i", 0.1016, 0.0021, 0.0955], ["H", "2i", 0.2218, 0.5792, 0.1013], ["H", "2i", 0.2257, 0.5488, 0.9438], ["H", "2i", 0.3412, 0.8701, 0.947], ["H", "2i", 0.369, 0.8853, 0.6646], ["H", "2i", 0.4358, 0.0956, 0.8618], ["H", "2i", 0.4633, 0.1113, 0.5784], ["H", "2i", 0.4309, 0.1141, 0.1379], ["H", "2i", 0.5013, 0.4693, 0.7878], ["C", "2i", 0.0634, 0.7228, 0.4754], ["C", "2i", 0.1162, 0.1761, 0.5288], ["C", "2i", 0.1691, 0.6482, 0.6153], ["C", "2i", 0.168, 0.6827, 0.3492], ["C", "2i", 0.3497, 0.5625, 0.5727], ["C", "2i", 0.3484, 0.5807, 0.4135], ["C", "2i", 0.3746, 0.0152, 0.6804], ["C", "2i", 0.4334, 0.9643, 0.8474], ["C", "2i", 0.5009, 0.4817, 0.6644], ["O", "2i", 0.1057, 0.1422, 0.0508], ["O", "2i", 0.1256, 0.651, 0.7507], ["O", "2i", 0.1295, 0.7243, 0.2071], ["O", "2i", 0.1927, 0.1172, 0.6701], ["O", "2i", 0.1951, 0.1447, 0.4139], ["O", "2i", 0.2523, 0.4819, 0.0601]], "relaxed_in": "r²SCAN+rVV10", "starting_structure": "a measured one from the Crystallography Open Database"}, "values": {"band_gap_eV": 2.38, "gap_type": "indirect", "valence_top_at": "zone-boundary point k = (0.5, 0.5, 0.5)", "conduction_bottom_at": "Γ", "least_direct_gap_eV": 2.41, "least_direct_gap_at": "zone-boundary point k = (0.5, 0.5, 0.5)", "band_gap_with_spin_orbit_eV": 2.38}, "ground_state": {"method": "r²SCAN+rVV10", "program": "dft", "energy_above_hull_meV_per_atom": 157, "band_gap_eV": 1.67, "magnetic_order": "none"}, "notes_on_the_results": {"notes": ["Spin–orbit coupling doesn't change the gap in r²SCAN on this structure, and so is taken not to change HSE06's.", "The remaining notes are on the crystal's structure and ground state.", "Its volume ends 8% smaller than in the measured structure from which it began. The calculation leaves out thermal and zero-point expansion."]}, "run_times": {"this_property": ["HSE06 single point with band energies (52 atoms, 3×3×3 k-mesh, bands at 7 k-points): 40 s on 32 vCPUs (Intel Xeon).", "r²SCAN single point, 2 runs (52 atoms): 9 s (3×3×3 k-mesh) and 14 s (96 k-points) on 16 vCPUs.", "r²SCAN single point with band energies, 2 runs (52 atoms, 3×3×3 k-mesh): 11 s (bands at 30 k-points) and 28 s (bands at 106 k-points) on 16 vCPUs.", "r²SCAN+SOC single point with band energies (52 atoms, 3×3×3 k-mesh, with a search for the band edges over many further k-points): 27 s on 16 vCPUs (AMD EPYC).", "Together these used 45 vCPU-minutes.", "Of these, the runs added for a study of the band edges with spin–orbit coupling (methods run: r²SCAN, r²SCAN+SOC) used 24 vCPU-minutes.", "A calculation may also rest on runs that weren't added for it."]}}